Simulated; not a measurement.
{"formula": "Nb3AlB4", "space_group": "Pmmm", "property": "Bader charges", "method": {"name": "r²SCAN, with Bader's analysis of the density", "program": "our DFT code", "known_error": "In our tests on over 100 crystals, our DFT code's and VASP's mean charges of an element differed by 0.01 e in the median, and by about 0.3 e at most, in perchlorates, where our DFT code's match a calculation with all the electrons."}, "notes": ["Sites are numbered by element in the order of the structure's list, and are given only where an element's atoms differ by 0.05 e or more.", "A Bader charge is not an oxidation state: in a salt it's usually smaller, and in an alloy it also counts how the atoms share the space.", "Our own script averages the atoms' charges, and gives any maximum of the density on a bond between two like atoms of a non-metal or metalloid to those atoms.", "Electrons between the atoms, as in an electride, count as an atom's unless the density has a maximum there."], "values": {"mean_charges_e": {"Nb": 1.04, "Al": 0.83, "B": -0.98}, "charges_of_unlike_sites_e": {"Nb1": 1.44, "Nb2": 0.83, "B1": -1.21, "B2": -0.75}, "mean_basin_volumes_Å3": {"Nb": 13.2, "Al": 11.0, "B": 9.3}}, "structure": {"cell": {"a": 3.112, "b": 3.299, "c": 8.56}, "sites": [["Nb", "1a", 0, 0, 0], ["Nb", "2s", 0.5, 0, 0.3051], ["Al", "1g", 0, 0.5, 0.5], ["B", "2r", 0, 0.5, 0.215], ["B", "2t", 0.5, 0.5, 0.1079]], "relaxed_in": "r²SCAN", "starting_structure": "a calculated one from the Open Quantum Materials Database"}, "ground_state": {"method": "r²SCAN", "program": "our DFT code", "energy_above_hull_meV_per_atom": 70, "magnetic_order": "none"}, "run_times": {"this_property": ["Our DFT code, r²SCAN single point with Bader charges (8 atoms, 968 k-points, spin-polarised): 25 s on 16 vCPUs (AMD EPYC)."]}}